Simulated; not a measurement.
{"formula": "Fr2BiCuBr6", "space_group": "Fm-3m", "property": "refractive index and optical absorption", "method": {"name": "r²SCAN+rVV10 by independent particles, moved to HSE06's gap, without excitons, local fields, phonons or spin–orbit coupling", "program": "dft", "known_error": "In our tests on 54 crystals with direct gaps over 1.2 eV, it missed the refractive index measured below the gap by 3% on average, while Abbe numbers were about a quarter too high, and absorption near the edge was often only half the measured."}, "notes": ["If p, d or f levels of Bi form a band edge, spin–orbit coupling mixes them, which can brighten a weak or forbidden transition, though not one that parity forbids.", "The onsets share the error of HSE06's gap. In our tests on 56 compounds of Tl, Pb or Bi, HSE06 without spin–orbit coupling missed the measured gap by 0.5 eV on average, and was usually too wide.", "The remaining notes are on the crystal's structure and ground state.", "Nearly all the compounds of Fr from which the hull is built are copies of like elements' compounds, so a missing competing phase is likelier than usual.", "r²SCAN binds monovalent Cu in halides too weakly against divalent Cu and the metal, by 0.3 to 0.5 eV for each Cu atom in our tests against measurement. So it makes the real CuCl, CuBr and CuI unstable, and halides with less Cu too stable.", "r²SCAN+rVV10 puts Cu's and Ag's filled d levels too high, so such a compound's gap is typically 1 to 2 eV too narrow, and can close.", "With spin–orbit coupling a gap in r²SCAN+rVV10 is usually too narrow, so it needn't be nearer the real one than the gap without."], "caution": "Some of these results are doubtful; see the notes after them.", "values": {"refractive_index_at_long_wavelengths": 2.29, "electronic_permittivity": 5.26, "refractive_index_at_589_nm": 2.56, "abbe_number": null, "onset_of_direct_absorption_at_1_per_μm_eV": 2.81, "onset_above_band_gap_eV": 1.18, "onset_of_direct_absorption_at_10_per_μm_eV": 2.86, "direct_absorption_at_589_nm_per_μm": 0, "efficiency_of_an_ideal_solar_cell_0.5_μm_thick_by_direct_absorption_percent": 3.5}, "structure": {"cell": {"a": 10.997}, "sites": [["Fr", "8c", 0.25, 0.25, 0.25], ["Bi", "4a", 0, 0, 0], ["Cu", "4b", 0.5, 0.5, 0.5], ["Br", "24e", 0.2607, 0, 0]], "relaxed_in": "r²SCAN+rVV10", "starting_structure": "a guess, made by putting other elements into another crystal's structure, with its cell estimated from like compounds, by learned potentials and a fit to DFT's volumes"}, "ground_state": {"method": "r²SCAN+rVV10", "program": "dft", "energy_above_hull_meV_per_atom": 13, "magnetic_order": "none"}, "notes_on_the_results": {"notes": ["Every transition is moved up by 1.08 eV, which makes the least direct gap 2.81 eV, as in HSE06. The band gap in HSE06 is 1.62 eV, and without phonons nothing is absorbed between the two.", "The transition across r²SCAN+rVV10's least direct gap, at L, is forbidden or nearly so: its Kane energy 2|p|²/m is under 0.01 eV. The first transition at that point whose mean Kane energy is 1 eV or more lies 1.26 eV higher. But absorption is strong just above that gap, so the transition across the least direct gap doesn't describe the edge.", "Up to 10 eV, the mean ε₂, smoothed by 0.1 eV, has peaks of 8.9 at 3.2 eV, 7.4 at 3.8 eV and 3.8 at 6.3 eV.", "The index rises by 0.3441 from 656 to 486 nm, for an Abbe number of 4.5, which doesn't count, since with phonons the crystal would absorb some of that light across its indirect gap.", "Sunlight (AM1.5G) offers 24.8 mA/cm² above the band gap of 1.62 eV, of which a film 500 nm thick on a mirror, with no reflection at its front, absorbs 3.0 by direct transitions. With only the radiative loss of a perfect absorber with that gap, a film's efficiency would be 3.5%. With so indirect a gap a real film also absorbs with a phonon's help, as silicon does, and could be far more efficient.", "Spin–orbit coupling, which is left out, narrows the least direct gap by 0.90 eV, and may move the onsets by as much. The absorption at 589 nm could then be much stronger. A solar cell's efficiency could be far from this one."]}, "run_times": {"this_property": ["HSE06 single point (10 atoms, 4×4×4 k-mesh): 9 s on 16 vCPUs (AMD EPYC).", "r²SCAN+rVV10 single point with independent-particle optics, 2 runs (10 atoms, 4×4×4 k-mesh): 42 s (1 k-point for the optics, 21 empty bands) and 4.1 min (58 empty bands, k·p interpolation between the k-points) on 4 vCPUs (Intel Xeon).", "Together these used 21 vCPU-minutes."]}}